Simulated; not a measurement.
{"formula": "Ba2MgAg6In", "space_group": "C2/m", "property": "relaxed structure and formation energy", "method": {"name": "r²SCAN", "program": "dft", "known_error": "On alloys and other crystals with few anions or none in our tests, it missed measured formation enthalpies by 0.05 eV per atom and volumes by 1.5% on average. Its competing phases and elements may have used any of our builds. Put on one zero, their energies agreed within 0.13 meV per atom in nine of ten, but about one magnetic run in fifty ended in another state."}, "notes": ["A learned potential took the relaxation's first steps, and DFT finished it. No distortion of lower symmetry was looked for, except any that an order of spins or orbitals brings, so the crystal may be unstable against one.", "The hull is built from a list of measured and predicted phases of these elements, in the same method. Most of those were relaxed by a learned potential and then loosely by DFT, which in a few left the potential's cell as it was.", "In our tests the cohesive energies of 22 transition metals missed by 0.4 eV per atom on average, and a compound carries its elements' errors in proportion.", "The states at the Fermi level are averaged over about 0.1 eV.", "A label such as Ag1 counts that element's sites, in the structure's order.", "The formation energy is relative to bcc Ba, hcp Mg, fcc Ag and tetragonal In.", "Our list of phases has no other structure of this formula, so none was compared."], "values": {"formation_energy_eV_per_atom": -0.183, "energy_above_hull_meV_per_atom": 98, "cohesive_energy_eV_per_atom": 2.72, "band_gap_eV": 0.0, "states_at_fermi_level_per_eV_per_atom": 0.46, "unenhanced_sommerfeld_coefficient_mJ_per_K2_per_mol_of_atoms": 1.08, "density_g_per_cm3": 6.46, "volume_Å3_per_atom": 27.25, "magnetic_order": "none", "dimensions_of_bonding": 3, "is_polar": false, "nearest_neighbours_Å": {"Mg–Ag": 2.73, "Ag–Ag": 2.79, "Ag–In": 2.79, "Ba–Ag": 3.51}, "neighbours": {"Ba": "11 Ag at 3.51 to 3.91 Å, 2 In at 3.85 Å and 2 Mg at 3.93 Å", "Mg": "6 Ag (4 at 2.73 and 2 at 2.84 Å) and 4 Ba at 3.93 Å", "Ag1": "6 Ag (2 at 2.79, 2 at 2.82 and 2 at 3.45 Å), 1 Mg at 2.84 Å, 1 In at 2.90 Å and 3 Ba (2 at 3.51 and 1 at 3.72 Å)", "Ag2": "1 Mg at 2.73 Å, 1 In at 2.79 Å, 4 Ag at 2.79 to 2.96 Å and 4 Ba at 3.62 to 3.91 Å", "In": "6 Ag (4 at 2.79 and 2 at 2.90 Å) and 4 Ba at 3.85 Å"}, "lowest_mixture_of_other_formulas": [{"formula": "BaAg2", "space_group": "P6/mmm", "share_of_atoms": 0.45, "formation_energy_eV_per_atom": -0.291, "structure_is_from": "the Materials Project"}, {"formula": "MgAg3", "space_group": "Cmcm", "share_of_atoms": 0.4, "formation_energy_eV_per_atom": -0.13, "structure_is_by_analogy": true}, {"formula": "BaIn2", "space_group": "Imma", "share_of_atoms": 0.15, "formation_energy_eV_per_atom": -0.655, "structure_is_from": "the Materials Project"}], "energy_above_that_mixture_meV_per_atom": 98}, "structure": {"cell": {"a": 13.538, "b": 5.889, "c": 9.27, "beta": 132.48}, "sites": [["Ba", "4i", 0.2443, 0, 0.6903], ["Mg", "2a", 0, 0, 0], ["Ag", "4i", 0.2484, 0, 0.0956], ["Ag", "8j", 0.0285, 0.2484, 0.7808], ["In", "2d", 0, 0.5, 0.5]], "relaxed_in": "r²SCAN", "before_relaxation": {"source": "a calculated one from the Alexandria database", "space_group": "C2/m", "cell": {"a": 13.65, "b": 5.9, "c": 9.444, "beta": 132.66}, "sites": [["Ba", "4i", 0.2437, 0, 0.6943], ["Mg", "2a", 0, 0, 0], ["Ag", "4i", 0.2481, 0, 0.0918], ["Ag", "8j", 0.0227, 0.2488, 0.7762], ["In", "2d", 0, 0.5, 0.5]]}}, "notes_on_the_results": {"notes": ["The BaAg₂ in the mixture lies 7 meV per atom below a measured form, which is in space group Imma (COD 2009180).", "No lower state came from starting with parallel spins."]}, "run_times": {"relaxation_and_ground_state": ["The learned potential PET-MAD, first guess at the structure, which DFT may not use (10 atoms): 12 s on 4 vCPUs (Intel Xeon).", "r²SCAN single point, 2 runs (10 atoms): 15 s (144 k-points, light settings) and 16 s (36 k-points, spin-polarised) on 4 vCPUs (Intel Xeon).", "r²SCAN single point, 3 runs (10 atoms): from 9 s (144 k-points, spin-polarised, light settings) to 23 s (360 k-points) on 16 vCPUs (Intel Xeon), summing to 44 s.", "r²SCAN relaxation (10 atoms, 160 k-points, 6 steps): 25 s on 16 vCPUs (Intel Xeon).", "r²SCAN single point with band energies (10 atoms, 180 k-points, bands at 216 k-points): 14 s on 16 vCPUs (AMD EPYC).", "Together these used 25 vCPU-minutes."]}}